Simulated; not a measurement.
{"formula": "Rb3Na2CeF9", "space_group": "P-3m1", "property": "band gap", "method": {"name": "HSE06, without phonons or spin–orbit coupling, but for the values that name the coupling", "program": "dft", "known_error": "In our three tests on gaps that end in an empty f level, HSE06 without spin–orbit coupling lay 0 to 1.1 eV above the measured optical gap."}, "structure": {"cell": {"a": 6.206, "c": 8.036}, "sites": [["Rb", "1a", 0, 0, 0], ["Rb", "2d", "1/3", "2/3", 0.252], ["Na", "2d", "1/3", "2/3", 0.8417], ["Ce", "1b", 0, 0, 0.5], ["F", "3e", 0.5, 0, 0], ["F", "6i", 0.1609, 0.8391, 0.6609]], "relaxed_in": "r²SCAN", "starting_structure": "a calculated one from the Alexandria database"}, "values": {"band_gap_eV": 3.26, "gap_type": "direct", "valence_top_at": "A", "conduction_bottom_at": "A", "least_direct_gap_eV": 3.26, "band_gap_with_spin_orbit_eV": 3.18}, "ground_state": {"method": "r²SCAN", "program": "dft", "energy_above_hull_meV_per_atom": 57, "band_gap_eV": 1.32, "magnetic_order": "none"}, "notes_on_the_results": {"notes": ["The valence bands are as high at Γ, to within 0.01 eV.", "The gap with spin–orbit coupling is HSE06's, less the 0.08 eV that the coupling takes from the gap in r²SCAN on this structure."]}, "run_times": {"this_property": ["HSE06 single point with band energies (15 atoms, 72 k-points, bands at 1 k-point): 61 s on 16 vCPUs (Intel Xeon).", "r²SCAN+SOC single point with band energies (15 atoms, 36 k-points, with a search for the band edges over many further k-points): 16 s on 16 vCPUs (Intel Xeon).", "Together these used 21 vCPU-minutes.", "Of these, the runs added for a study of the band edges with spin–orbit coupling (methods run: r²SCAN+SOC) used 4.3 vCPU-minutes.", "A calculation may also rest on runs that weren't added for it."]}}